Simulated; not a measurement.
{"formula": "Mn2Pd3Au4", "space_group": "C2/m", "property": "altermagnetism and spin splitting", "method": {"name": "r²SCAN", "program": "dft", "known_error": "Its classing of a given order agreed with a second analysis for all 137 antiferromagnets in our tests, so it is as sure as the calculated order and structure."}, "notes": ["The values leave out spin–orbit coupling.", "The remaining notes are on the crystal's structure and ground state.", "r²SCAN can give a metal moments that are too large, or that the real one lacks, and can choose the wrong order."], "structure": {"cell": {"a": 8.999, "b": 4.005, "c": 8.471, "beta": 108.89}, "sites": [["Mn", "4i", 0.3301, 0, 0.7707], ["Pd", "2a", 0, 0, 0], ["Pd", "4i", 0.3315, 0, 0.4434], ["Au", "4i", 0.0027, 0, 0.333], ["Au", "4i", 0.334, 0, 0.1093]], "relaxed_in": "r²SCAN", "starting_structure": "a calculated one from the Alexandria database"}, "values": {"is_altermagnet": false, "largest_spin_moment_within_a_sphere_μB": 4.26}, "ground_state": {"method": "r²SCAN", "program": "dft", "energy_above_hull_meV_per_atom": 29, "magnetic_order": "antiferromagnetic"}, "notes_on_the_results": {"notes": ["In the calculated order, spins are parallel out to 4.09 Å, and opposed in all of the Mn–Mn pairs at 4.78 Å and in none at 4.92 Å. The real crystal's pattern can be another.", "It isn't an altermagnet, since a translation takes one spin's atoms to the other's, which makes the two spins' bands the same at every k-point. None of the orders that were searched is one."]}}